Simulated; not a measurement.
{"defect": "a dangling bond on Ge, backed by three Ge", "passivant": "F", "place": "0.7 Å into the Ge from interface 1, Ge(001) under SiO₂", "stack": "SiO₂ on Ge(001)", "series": ["one dangling bond's passivants (at H97, a dangling bond on Ge, backed by three Ge) in a stack of SiO₂ on Ge(001), by the passivant", "F on the dangling bonds in a stack of SiO₂ on Ge(001)"], "model": "The clean cell has 201 atoms and is 11.4 × 11.4 Å in the plane. It repeats 17 Å of Ge and 12 Å of amorphous SiO₂, with no vacuum. In the plane the Ge has r²SCAN's lattice constant (a = 5.677 Å). The film is one small, fully bonded network of about 2.2 g/cm³, which stands in for the glass. The channel's atoms with one, two and three bonds to O number 2, 5 and 0 at interface 1, and 2, 6 and 0 at interface 2. The cell is one of 48 networks that were annealed by switching bonds under a model of springs, with four H atoms on chosen sorts of site. The learned potential PET-MAD relaxed the lowest, and r²SCAN chose among eight for a low energy, a clean gap, a small field in the channel and a usual density. The cell was aged until 47 anneals and pushes with PET-MAD proposed nothing that r²SCAN put 0.01 eV lower. r²SCAN then relaxed its atoms and its period. A real interface has many local structures, and this is only one.", "method": "Plane-wave PAW DFT in our DFT code, with waves that fade out about a cutoff of 510 eV and end at 561, the one k-point (¼, ¼, ¼) and 0.01 eV of Gaussian smearing. The meta-GGA r²SCAN and the screened hybrid HSE06 each relaxed all the atoms, at a fixed lattice. The learned potential PET-MAD, which knows no charge, relaxed 10 starts of the bare defect and 40 with the passivant, and proposed their forms. Rough neutral single points, and then the relaxed states' orbitals, suggested which charges could be stable with the Fermi level between about -1.6 and 2.5 eV on HSE06's scale below. No charge past ±4 was tried, nor past ±2 in a cell that differs from the clean one only by an O atom or an added H. r²SCAN relaxed the likeliest forms, and any that were built by rule, with the charge +1, 0 or −1 when bare and 0, −1 or −2 with the passivant. In each charge that the passivated one held, it also relaxed any new form among the lowest two that another learned potential found from those forms and 32 or more distortions. For the passivated defect that search had two rounds, whose starts and forms are counted together, repeats included. The second had more and other distortions, and handed up to twice as many forms to r²SCAN. HSE06 relaxed the lowest of them, and further starts. Each charge's lowest state was then solved again with a free spin and a search for lower electronic states. A charge counts only if it stays at the defect, and its periodic images are removed by this study's own solution of Komsa and Pasquarello's model for layered dielectrics. The single points are only of the charges that HSE06 holds. So small a cell can't show a shallow level. A layer's band edges are calculated apart, in the same functional on a k-mesh, and lined up by the potential at its inner atoms. They are the bulk material's, and lack a thin layer's confinement, though a monolayer's are those of the lone sheet. A crystal's have r²SCAN's shift from spin–orbit coupling, which nothing else has, and a glass's lie in the tails of its bands. No energy has vibrations or temperature.", "known_errors": "Against 10 measured activation energies of H₂'s reaction with dangling bonds and of the H's loss, with zero-point terms, HSE06 was 0.35 eV off on average (16% of their size). That missed our marks, but beat predicting no change between like cases. The others' mean misses were: HISS 0.36 eV (17%), r²SCAN 0.39 eV (18%). At the Si and Ge of a channel, its barriers counted from H₂ in the gas were on average 0.33 eV too low (21%), and its energies to free an H atom 0.48 eV too high (18%). Some of the measured barriers count from H₂ dissolved in the oxide, which could move that first error by 0.1 eV (6%) either way. Those are all in Si, SiGe, SiC or SiO₂, and no other material's, passivant's or step's energy was checked. r²SCAN's anharmonic X–H stretches were on average 2.6% from 12 measured ones, some of them on free surfaces. That failed our check, as it did no better between like cases than predicting no change. Against 10 measured levels of dangling bonds at Si and SiC under SiO₂, HSE06 was 0.58 eV off on average (28% of the gap). That failed our check, as it did no better between like cases than predicting no change. On Si its +1/0 levels were on average 0.31 eV too low (28%), and its 0/−1 levels 0.13 eV too high (12%). On SiC those of a C adatom over a second-layer C, which may not be the measured centre, were 2.01 eV too high (62%). Against 46 measured levels of main-group defects in bulk crystals, placed in the middle of such stacks' channels, HSE06 gave a value for 43, and was 0.13 eV off on average (7% of the gap). That missed our marks, but beat predicting no change between like cases. Against 24 measured levels of transition metals placed likewise, HSE06 was 0.18 eV off on average (13% of the gap). That passed our check. Against 9 measured levels in insulators, which are less surely assigned, HSE06 gave a value for 7, and was 0.54 eV off on average (8% of the insulator's calculated gap), mostly too low. That missed our marks, but beat predicting no change between like cases. Against 36 measured valence offsets at insulators, HSE06 was 0.73 eV off on average (36% of their size), mostly too low. That missed our marks, but beat predicting no change between like cases. HSE06's isotropic hyperfine couplings were a median of 22% from 9 measured ones. That missed our marks, but beat predicting no change between like cases. A 4×4 k-mesh moved r²SCAN's formation energies of seven defects by up to 0.03 eV (about 1%) in a stack on Si that is 12 Å wide, and a Si vacancy's by 0.18 eV (about 5%) in one of 11 Å. The search for forms had one round unless the method says two, and it can miss a lower one, above all in a glass. After one round, a harder search put some charge over 0.1 eV lower in r²SCAN in 18 of 70 random defects, by 0.55 eV on average (19% of those formation energies) and up to 1.3. After two, a third round did so in 8 of 50 others, by 0.47 eV on average (23% of those formation energies) and up to 1.0. A state with fewer than two unpaired electrons had our DFT code's light search for lower electronic states, and its standard one lowered none of 180 such states. In 139 defects, VASP's r²SCAN levels on the same structures differed by 0.02 eV on average (0.8% of the first layer's HSE06 gap). In 73 cases drawn at random, a wider search from another seed found a passivated form over 0.1 eV lower in r²SCAN for 21, by up to 3.44 eV (74% of its binding energy). In 69 cases, VASP's r²SCAN binding energy on the same structures differed by 0.03 eV on average (0.5%).", "notes": ["The stack was built round an H atom at this site, so a larger passivant may have less room than one that was there as the insulator grew.", "In each charge the search preferred forms in which the passivant stays as a cap on that atom. One with other bonds can be lower.", "The lone interstitial: In HSE06's charge +1 it brings the new bonds Ge49–F202 and Ge58–F202. In HSE06's charge −1 it makes no bond.", "Bare: At a level outside the gap of Ge, one of the two charges would in time give its carrier to those bands. It stays at the defect here, since this thin cell's gap is wider or its own atoms hold it.", "With the passivant: Other charges were tried only in r²SCAN, which gave none that HSE06 took up. This cell can't show a shallow level.", "With the passivant: The defect may have further levels in its own layer's wider gap, since a charge whose orbital lies in the bands of Ge can't be kept on it here."], "conventions": "Edges, levels and orbitals count from each functional's own valence edge of Ge, where that layer comes nearest to the bare defect, though a lone interstitial inside that layer counts from the edge at its own place. A built-in field makes that edge vary with depth, which moves any energy that changes the charge. A binding energy is what it takes to remove the passivant, and a reaction energy is negative where passivation gives energy off. An energy at an edge or at mid-gap has the Fermi level there in Ge, and each defect in its lowest held charge. Atoms keep their numbers in the clean stack, added ones follow those, and z runs across the layers. Each near atom is at its periodic image nearest the defect, so a bond may cross the cell's edge. An IAO charge is an atom's charge in our DFT code's intrinsic atomic orbitals.", "band_edges_eV": {"HSE06": {"Ge": {"valence": 0.0, "conduction": 0.67}, "amorphous SiO₂": {"valence": -3.39, "conduction": 4.09}}, "HISS": {"Ge": {"valence": 0.0, "conduction": 0.93}, "amorphous SiO₂": {"valence": -3.91, "conduction": 4.63}}, "TASK": {"Ge": {"valence": 0.0, "conduction": 0.73}, "amorphous SiO₂": {"valence": -3.02, "conduction": 5.48}}, "r²SCAN": {"Ge": {"valence": 0.0, "conduction": 0.26}, "amorphous SiO₂": {"valence": -2.72, "conduction": 3.65}}, "G₀W₀ from HSE06, in the bulk crystal, on HSE06's scale, with no like correction to the defect's levels": {"known_error": "G₀W₀'s edges aren't shown to be better than the hybrids'.", "Ge": {"valence": -0.51, "conduction": 0.27}}}, "binding_energy_eV": {"against a free F atom": {"with both in charge 0": {"HSE06": 4.53, "HISS": 4.64, "r²SCAN": 4.7}, "at the valence edge": {"HSE06": 4.49, "HISS": 4.64, "r²SCAN": 4.44}, "at mid-gap": {"HSE06": 4.15, "HISS": 4.4, "r²SCAN": 4.31}, "at the conduction edge": {"HSE06": 3.82, "HISS": 3.94, "r²SCAN": 4.18}}, "against interstitial F, as found at one place 7.1 Å into the Ge": {"at the valence edge, where HSE06 gives that the charge +1": {"HSE06": 1.93, "r²SCAN": 1.73}, "at mid-gap, where HSE06 gives that the charge −1": {"HSE06": 1.6, "r²SCAN": 1.47}, "at the conduction edge, where HSE06 gives that the charge −1": {"HSE06": 0.93, "r²SCAN": 1.2}}}, "reaction_energy_at_mid-gap_eV": {"exchanging atoms with F₂ molecules": {"HSE06": -3.38, "HISS": -3.75, "r²SCAN": -3.46}, "from HF, giving off 1/2 H₂": {"HSE06": -0.47, "HISS": -0.71, "r²SCAN": -0.64}}, "effect on the gap of Ge": {"bare, it has the charge −1 across the gap, as a fixed charge or an ionised acceptor; with the passivant, it is neutral across the gap": ["HSE06", "r²SCAN"], "bare, it has a deep level in the gap; with the passivant, it is neutral across the gap": ["HISS"]}, "lowest_held_charges_as_the_Fermi_level_rises_through_that_gap": {"bare": {"HSE06": ["−1"], "HISS": ["0", "−1"], "TASK": ["−1"], "r²SCAN": ["−1"]}, "passivated": {"HSE06": ["0"], "HISS": ["0"], "r²SCAN": ["0"]}}, "charge_transition_levels_eV": {"bare": {"+1/0": {"HSE06": -0.43, "HISS": -0.33, "TASK": -0.67}, "0/−1": {"HSE06": -0.04, "HISS": 0.23, "TASK": -0.19, "r²SCAN": -0.25}}, "passivated": "No deep level was found."}, "agreement_of_the_functionals": {"spread_of_the_binding_energy_at_mid-gap": "0.25 eV, or 6% of HSE06's binding energy", "all_give_the_reaction_with_the_elements_one_sign": true, "all_give_one_effect_on_the_gap": false}, "bare_at_mid-gap_in_HSE06": [{"charge": "−1", "net_spin_moment_mu_B": 0, "atoms": [{"atom": "Ge92", "bonds_angstrom": {"Ge83": 2.521, "Ge84": 2.531, "Ge91": 2.572}, "bond_angles_degrees": [91.2, 95.0, 96.4], "iao_charge": -0.08, "iao_charge_in_the_clean_stack": 0.08}], "largest_move_of_a_host_atom_angstrom": {"within 5 Å": 0.48, "beyond": 0.04}, "localised_orbitals": [{"eV": -0.39, "spin": "both", "filling": 1.0, "share_on_the_near_atoms": 0.59, "largest_shares": {"Ge92": 0.28, "Ge84": 0.07, "Ge91": 0.07, "Ge76": 0.05}}], "included_correction_for_periodic_images_eV": 0.03}], "passivated_in_HSE06": [{"charge": "0", "net_spin_moment_mu_B": 0, "atoms": [{"atom": "F202", "bonds_angstrom": {"Ge92": 1.744}, "iao_charge": -0.51}, {"atom": "Ge92", "bonds_angstrom": {"F202": 1.744, "Ge83": 2.445, "Ge84": 2.453, "Ge91": 2.519}, "bond_angles_degrees": [105.1, 107.9, 109.5, 110.1, 110.7, 113.2], "iao_charge": 0.56, "iao_charge_in_the_clean_stack": 0.08}], "new_bonds_angstrom": {"Ge92–F202": 1.74}, "largest_move_of_a_host_atom_angstrom": {"within 5 Å": 0.16, "beyond": 0.1}, "included_correction_for_periodic_images_eV": 0.0, "near_atoms_angstrom": {"Ge92": [-0.15, -0.21, -0.83], "F202": [0.15, 0.21, 0.83], "Ge83": [-1.04, 1.75, -2.01], "Ge91": [-2.02, -1.9, -0.88], "Ge84": [1.82, -1.1, -1.99], "O195": [2.26, 2.39, 0.76], "O166": [-1.55, -1.18, 2.84], "O136": [3.29, 0.01, 1.08], "O172": [-2.85, -1.98, 0.69], "O196": [1.81, 0.94, 3.02], "Si109": [2.83, 1.34, 1.86], "Si129": [-2.22, -2.45, 2.11], "O180": [-2.62, 1.23, 2.82], "Si103": [-1.83, 0.16, 3.7], "Ge76": [0.44, -2.5, -3.49], "O201": [-0.46, 0.85, 4.22], "Ge75": [-2.43, 0.44, -3.59], "Ge81": [-1.02, -3.84, -2.01], "Si114": [1.07, 0.38, 4.32]}}], "charges_tried_and_not_held_with_the_passivant": {"r²SCAN": {"−1": "an electron lay in the stack's own empty states, wholly or in part", "−2": "an electron lay in the stack's own empty states, wholly or in part"}}, "run_times": ["r²SCAN relaxation in our DFT code, 26 runs (200 to 202 atoms): 65 to 906 s each on 16 vCPUs (AMD EPYC, Intel Xeon, Intel Xeon 6975P-C, Intel Xeon Platinum 8488C).", "search of the defect's forms with the learned potential PET-MAD, 5 runs (200 to 202 atoms): 135 to 265 s each on 16 vCPUs (AMD EPYC).", "r²SCAN single point with a search for lower states in our DFT code, 4 runs (200 to 201 atoms): 143 to 474 s each on 16 vCPUs (AMD EPYC, AMD EPYC 9755, Intel Xeon).", "r²SCAN rough single points on the proposed forms in our DFT code, 8 runs (200 to 202 atoms): 118 to 226 s each on 16 vCPUs (AMD EPYC, AMD EPYC 9755, Intel Xeon).", "HSE06 relaxation in our DFT code, 2 runs (201 atoms): 400 to 404 s each on 16 vCPUs (AMD EPYC).", "HSE06 single point with a search for lower states in our DFT code (201 atoms): 45 s on one H200.", "HSE06 relaxation in our DFT code, 5 runs (200 to 202 atoms): 15 to 27 s each on one H100.", "HSE06 single point with a search for lower states in our DFT code, 5 runs (200 to 202 atoms): 39 to 49 s each on one H100.", "HSE06 single point with a search for lower states in our DFT code, 2 runs (200 to 201 atoms): 971 to 1,346 s each on 32 vCPUs (AMD EPYC, Intel Xeon).", "HISS single point with a search for lower states in our DFT code, 3 runs (200 atoms): 56 to 71 s each on one H100.", "HISS single point with a search for lower states in our DFT code (201 atoms): 64 s on one H200.", "TASK single point with a search for lower states in our DFT code, 3 runs (200 atoms): 14 to 36 s each on one H100.", "TASK single point with a search for lower states in our DFT code (201 atoms): 155 s on 16 vCPUs (AMD EPYC).", "relaxations with a learned potential, and not DFT, 6 runs (201 to 202 atoms): 3 to 8 s each on one shared H100.", "HISS single point with a search for lower states in our DFT code (201 atoms): 852 s on 32 vCPUs (AMD EPYC).", "r²SCAN single point with a search for lower states in our DFT code, 2 runs (202 atoms): 14 to 20 s each on one H100.", "HSE06 relaxation in our DFT code (202 atoms): 1,139 s on 32 vCPUs (AMD EPYC).", "r²SCAN relaxation in our DFT code (201 atoms): 18 s on one H100."]}